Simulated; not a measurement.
{"formula": "C8H16N2O3", "space_group": "P-1", "property": "spin–orbit splittings at the band edges", "method": {"name": "r²SCAN with spin–orbit coupling", "program": "dft", "known_error": "In our tests on 11 semiconductors with no atom heavier than tellurium, r²SCAN's split-off energies were typically 5% under the measured ones (in Carrier and Wei, arXiv:cond-mat/0403409), while its gaps are usually too narrow, and its spin splittings have had only one test against measurement (Sakano et al., arXiv:1205.3005)."}, "notes": ["The bands, and so the gap, were made self-consistent with spin–orbit coupling, with no atom moved.", "The crystal has an inversion, which with time reversal keeps every level twofold, so no band's spins are split.", "Coordinates of k are in the reciprocal axes of the conventional cell.", "The remaining notes are on the crystal's structure and ground state.", "In a crystal of molecules, the gap in r²SCAN+rVV10 was typically 35 to 45% narrower than by G₀W₀ in our tests."], "caution": "The crystal's structure or ground state is in some doubt; see the notes after the results.", "values": {"r²SCAN_gap_without_the_coupling_eV": 5.03, "r²SCAN_gap_with_the_coupling_eV": 5.03, "valence_top_at": "near k = (0.21, 0.04, 0.25)", "conduction_bottom_at": "zone-boundary point k = (0, 0, 0.5)", "valence_spin_splitting_meV": 0, "valence_spin_splitting_coefficient_α_eV_Å": 0, "conduction_spin_splitting_meV": 0, "conduction_spin_splitting_coefficient_α_eV_Å": 0}, "structure": {"cell": {"a": 6.742, "b": 7.725, "c": 9.35, "alpha": 86.58, "beta": 79.83, "gamma": 72.39}, "sites": [["C", "2i", 0.0189, 0.0918, 0.2624], ["C", "2i", 0.1285, 1.014, 0.7657], ["C", "2i", 0.1461, 0.6225, 0.6044], ["C", "2i", 0.1901, 0.615, 0.8484], ["C", "2i", 0.2237, 0.0459, 0.1525], ["C", "2i", 0.2544, 0.4179, 0.7984], ["C", "2i", 0.2799, 0.4326, 0.6327], ["C", "2i", 0.3292, 0.972, 0.6536], ["H", "2i", 0.0637, 0.0518, 0.3696], ["H", "2i", 0.042, 0.1576, 0.7615], ["H", "2i", 0.0818, 0.64, 0.9517], ["H", "2i", 0.1654, 0.9844, 0.8756], ["H", "2i", 0.1269, 0.3601, 0.8398], ["H", "2i", 0.2034, 0.5788, 0.3181], ["H", "2i", 0.2282, 0.3349, 0.581], ["H", "2i", 0.2546, 0.3038, 0.1593], ["H", "2i", 0.2715, 0.6521, 0.1678], ["H", "2i", 0.2921, 1.0066, 0.5444], ["H", "2i", 0.3275, 0.6584, 0.858], ["H", "2i", 0.3972, 0.3356, 0.8362], ["H", "2i", 0.4207, 0.8286, 0.6545], ["H", "2i", 0.4309, 0.0504, 0.6748], ["H", "2i", 0.4438, 0.4191, 0.5835], ["H", "2i", 0.4513, 0.1493, 0.0431], ["O", "2i", 0.0987, 0.6873, 0.4866], ["O", "2i", 0.2565, 0.5409, 0.2166], ["O", "2i", 0.302, 0.8893, 0.1026], ["N", "2i", 0.086, 0.715, 0.7306], ["N", "2i", 0.3129, 0.1772, 0.1153]], "relaxed_in": "r²SCAN+rVV10", "starting_structure": "a measured one from the Crystallography Open Database"}, "ground_state": {"method": "r²SCAN+rVV10", "program": "dft", "energy_above_hull_meV_per_atom": 88, "magnetic_order": "none"}, "notes_on_the_results": {"notes": ["Without the coupling, neither edge is a threefold level that lies clear of the other bands, so no split-off energy is given.", "The remaining notes are on the crystal's structure and ground state.", "Its volume ends 9% smaller and its cell's a ends 6% shorter than in the measured structure from which it began. The calculation leaves out thermal and zero-point expansion."]}, "run_times": {"this_property": ["r²SCAN single point, 2 runs (58 atoms): 6 s (24 k-points) and 20 s (90 k-points) on 16 vCPUs.", "r²SCAN single point with band energies, 3 runs (58 atoms, 24 k-points): from 9 s (bands at 15 k-points) to 24 s (bands at 94 k-points) on 16 vCPUs, summing to 44 s.", "r²SCAN+SOC single point with band energies (58 atoms, 24 k-points, with a search for the band edges over many further k-points): 24 s on 16 vCPUs (AMD EPYC).", "Together these used 25 vCPU-minutes."]}}